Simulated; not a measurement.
{"material": "Ti₂Ga₃ on Ga₂AsSb(110)", "family": "metallic compounds on III–V and II–VI semiconductors", "design": {"semiconductor": "Ga2AsSb", "face": "(110)", "contact": "Ti2Ga3"}, "name": "Ti₂Ga₃ on Ga₂AsSb(110)", "semiconductor": "Ga2AsSb", "semiconductor_face": "(110)", "contact": "Ti2Ga3", "contact_structure": "relaxed from COD 1522704", "contact_space_group": "P4/m", "spin": "none, so any magnetic order is left out", "terminating_element": null, "segregated_element": null, "method": "Periodic cells of alternating semiconductor and contact, each with two interfaces and its own orientation of the contact, which takes the strain. The learned potential PET-MAD chose each cell's endings and arrangement. Our DFT code then relaxed all but the semiconductor's middle in r²SCAN (PAW, 480 eV). A barrier joins r²SCAN's Fermi level to the bulk's HSE06 band edges through the electrostatic potential in that middle, with spin–orbit coupling in the valence edge. It and the interface energy are means of the cell's two interfaces. The interface energy is against the bulk semiconductor and the strained contact, whose strain energy is the learned potential's, at the chemical potentials given, which are in the middle of any range that is left free, and against the pure element for any added atoms. That with no reservoir has each cell at the potentials that favour it least, of those that the two crystals allow with the difference between the two mixed elements held as given. A relaxation has settled once its forces are under 0.12 eV/Å and the next step promises under 0.03 eV, or once they are under 0.35 eV/Å and two steps have gained under 0.03 eV.", "check_against_measurements": {"summary": "This method failed its comparison with measurements on such contacts. Against 47 published barriers of cleanly laid contacts on III–V crystals, nearly all pure metals and two on an antimony-covered face, it was 0.30 eV off (root mean square), and 0.19 eV too low on average. The difference between two contacts on one crystal was 0.22 eV off, which is worse than the 0.17 eV of predicting none, though the difference between two semiconductors under one metal did beat that. These compounds, the ordered alloys and interface energies are unchecked. So these values are this method's, and aren't known to be a real contact's.", "properties": {}}, "notes": ["arsenic's chemical potential is against its layers as r²SCAN relaxed them, which lie much further apart than in grey arsenic", "every interface is clean and at 0 K; the search lets the outer 3 to 4 Å of each crystal mix, which for a reactive metal can take up most or all of the contact, as that may be only 11 Å thick", "the search is short and can miss the lowest arrangement, and the barriers have no image lowering or band bending", "the k-mesh is shifted to leave out the zone's centre, so states at a band's very edge aren't sampled; a negative barrier means that the Fermi level lies in the band, and its size is rough", "VASP supplied the band edges' small steps from the k-mesh to the true extrema, and the spin–orbit shift", "the two mixed elements' chemical potentials differ as the energies of formation of GaAs and GaSb do, or as nearly as the contact allows", "Ga₂AsSb is an ordered crystal, which stands for the alloy with equal parts", "a parent compound's calculated gap is 0.2 to 0.4 eV too narrow, so this crystal's is probably narrower than the real alloy's"], "caution": "Some of these results are doubtful; see the notes after them.", "electron_barrier_eV": 0.04, "hole_barrier_eV": 0.37, "hse06_band_gap_eV": 0.41, "interface_energy_J_per_m2": 0.84, "interface_energy_with_no_reservoir_J_per_m2": 0.93, "values_are": "means over the cells", "cells_without_a_result": 0, "barrier_standard_error_eV": 0.07, "barrier_standard_error_is": "from the 0.14 eV by which such a contact's cells usually scatter", "chemical_potentials_against_the_elements_eV": {"Ga": -0.2, "As": -0.63, "Sb": -0.2, "Ti": -0.99}, "cells": [{"contact_face": "(100)", "contact_strains_percent": [5.0, -5.4], "area_angstrom2": 49.3, "formula": "As12Ga52Sb14Ti16", "electron_barrier_eV": -0.05, "hole_barrier_eV": 0.46, "interface_energy_J_per_m2": 0.7, "rough_electron_barriers_at_the_semiconductors_upper_and_lower_faces_from_the_field_in_its_middle_eV": [-0.15, 0.06], "k_mesh": [4, 4, 1], "largest_force_eV_per_angstrom": 0.071, "relaxation_settled": true, "thickest_mixed_layer_angstrom": 0.0, "contact_atoms": 42, "contact_atoms_over_3.6_angstrom_from_the_semiconductors": 26, "structure_from_the_learned_potential": {"lattice_angstrom": [[4.176, 5.905, 0.0], [-4.176, 5.905, 0.0], [2.089, -0.087, 40.255]], "species": ["Ga", "Ga", "Ga", "Ga", "Ti", "Ti", "Ga", "Ga", "Ti", "Ti", "Ga", "Ga", "Ga", "Ga", "Sb", "Sb", "As", "As", "Ga", "Ga", "Ga", "Ga", "Sb", "Sb", "As", "Ga", "As", "Ga", "Ga", "Sb", "Ga", "Sb", "As", "Ga", "As", "Ga", "Ga", "Sb", "Ga", "Sb", "As", "Ga", "As", "Ga", "Ga", "Sb", "Ga", "Sb", "As", "As", "Ga", "Ga", "Ga", "Ga", "Sb", "Sb", "As", "As", "Ga", "Ga", "Ga", "Ga", "Sb", "Sb", "Ga", "Ga", "Ti", "Ti", "Ga", "Ga", "Ti", "Ti", "Ga", "Ga", "Ga", "Ga", "Ga", "Ga", "Ti", "Ti", "Ga", "Ga", "Ti", "Ti", "Ga", "Ga", "Ti", "Ti", "Ga", "Ga", "Ti", "Ti", "Ga", "Ga"], "cartesian_positions_angstrom": [[0.009, 6.552, -15.857], [0.009, 0.646, -15.857], [2.09, 8.434, -15.247], [-2.086, 8.434, -15.247], [0.003, 10.259, -14.479], [0.003, 4.354, -14.479], [2.091, 5.991, -14.052], [-2.085, 5.991, -14.052], [0.001, 7.638, -13.439], [0.001, 1.732, -13.439], [-2.084, 3.561, -12.907], [2.092, 3.561, -12.907], [0.01, 11.143, -11.848], [0.01, 5.237, -11.848], [2.091, 7.285, -11.368], [-2.085, 7.285, -11.368], [0.003, 4.425, -9.436], [0.003, 10.33, -9.436], [2.091, 8.984, -9.338], [-2.085, 8.983, -9.338], [0.003, 5.801, -7.325], [0.003, 11.707, -7.325], [2.091, 7.371, -7.289], [-2.085, 7.371, -7.289], [0.0, 10.334, -5.22], [2.088, 3.055, -5.22], [0.0, 4.429, -5.22], [-2.088, 3.055, -5.22], [0.0, 11.708, -3.132], [-2.088, 7.381, -3.132], [0.0, 5.803, -3.132], [2.088, 7.381, -3.132], [0.0, 10.334, -1.044], [2.088, 3.055, -1.044], [0.0, 4.429, -1.044], [-2.088, 3.055, -1.044], [0.0, 11.708, 1.044], [-2.088, 7.381, 1.044], [0.0, 5.803, 1.044], [2.088, 7.381, 1.044], [0.0, 10.334, 3.132], [2.088, 3.055, 3.132], [0.0, 4.429, 3.132], [-2.088, 3.055, 3.132], [0.0, 11.708, 5.22], [-2.088, 7.381, 5.22], [0.0, 5.803, 5.22], [2.088, 7.381, 5.22], [-0.002, 4.413, 7.291], [-0.002, 10.319, 7.291], [-2.09, 8.947, 7.318], [2.086, 8.947, 7.318], [-0.005, 5.798, 9.34], [-0.006, 11.703, 9.34], [2.082, 7.369, 9.432], [-2.093, 7.369, 9.432], [-0.004, 4.464, 11.434], [-0.004, 10.369, 11.434], [2.084, 8.996, 11.493], [-2.091, 8.996, 11.493], [-0.007, 11.676, 13.545], [-0.007, 5.771, 13.545], [2.08, 7.575, 13.797], [-2.096, 7.575, 13.797], [-0.004, 9.688, 15.107], [-0.004, 3.783, 15.107], [-2.091, 5.471, 15.688], [2.085, 5.471, 15.688], [-0.003, 1.216, 16.268], [-0.003, 7.121, 16.268], [2.085, 8.751, 16.596], [-2.091, 8.751, 16.596], [-0.004, 4.681, 17.48], [-0.004, 10.586, 17.48], [-2.085, 6.592, 18.07], [2.091, 6.592, 18.07], [-0.004, 8.393, 18.747], [-0.004, 2.488, 18.747], [2.085, 4.324, 19.312], [-2.091, 4.324, 19.312], [-0.004, 11.834, 20.061], [-0.004, 5.928, 20.061], [-2.09, 7.681, 20.472], [2.085, 7.681, 20.472], [-0.002, 9.47, 21.231], [-0.002, 3.565, 21.231], [2.086, 5.356, 22.0], [-2.09, 5.356, 22.0], [-0.003, 7.111, 22.407], [-0.003, 1.205, 22.407], [-2.088, 8.715, 23.138], [2.087, 8.715, 23.138], [-0.0, 10.536, 23.715], [-0.0, 4.631, 23.715]]}, "structure_relaxed_in_r2scan": {"lattice_angstrom": [[4.176, 5.905, 0.0], [-4.176, 5.905, 0.0], [2.082, -0.105, 40.16]], "species": ["Ga", "Ga", "Ga", "Ga", "Ti", "Ti", "Ga", "Ga", "Ti", "Ti", "Ga", "Ga", "Ga", "Ga", "Sb", "Sb", "As", "As", "Ga", "Ga", "Ga", "Ga", "Sb", "Sb", "As", "Ga", "As", "Ga", "Ga", "Sb", "Ga", "Sb", "As", "Ga", "As", "Ga", "Ga", "Sb", "Ga", "Sb", "As", "Ga", "As", "Ga", "Ga", "Sb", "Ga", "Sb", "As", "As", "Ga", "Ga", "Ga", "Ga", "Sb", "Sb", "As", "As", "Ga", "Ga", "Ga", "Ga", "Sb", "Sb", "Ga", "Ga", "Ti", "Ti", "Ga", "Ga", "Ti", "Ti", "Ga", "Ga", "Ga", "Ga", "Ga", "Ga", "Ti", "Ti", "Ga", "Ga", "Ti", "Ti", "Ga", "Ga", "Ti", "Ti", "Ga", "Ga", "Ti", "Ti", "Ga", "Ga"], "cartesian_positions_angstrom": [[0.003, 6.54, -15.85], [0.003, 0.635, -15.85], [2.092, 8.441, -15.21], [-2.084, 8.441, -15.21], [0.004, 10.279, -14.485], [0.004, 4.374, -14.485], [2.092, 5.994, -14.07], [-2.084, 5.994, -14.07], [0.004, 7.597, -13.436], [0.004, 1.692, -13.436], [-2.084, 3.558, -12.869], [2.092, 3.558, -12.869], [0.005, 11.144, -11.879], [0.005, 5.239, -11.879], [2.092, 7.277, -11.337], [-2.084, 7.277, -11.337], [0.003, 4.429, -9.436], [0.003, 10.334, -9.436], [2.091, 8.988, -9.324], [-2.085, 8.988, -9.324], [0.002, 5.798, -7.329], [0.002, 11.703, -7.329], [2.09, 7.374, -7.279], [-2.086, 7.374, -7.279], [0.0, 10.334, -5.22], [2.088, 3.055, -5.22], [0.0, 4.429, -5.22], [-2.088, 3.055, -5.22], [0.0, 11.708, -3.132], [-2.088, 7.381, -3.132], [0.0, 5.803, -3.132], [2.088, 7.381, -3.132], [0.0, 10.334, -1.044], [2.088, 3.055, -1.044], [0.0, 4.429, -1.044], [-2.088, 3.055, -1.044], [0.0, 11.708, 1.044], [-2.088, 7.381, 1.044], [0.0, 5.803, 1.044], [2.088, 7.381, 1.044], [0.0, 10.334, 3.132], [2.088, 3.055, 3.132], [0.0, 4.429, 3.132], [-2.088, 3.055, 3.132], [0.0, 11.708, 5.22], [-2.088, 7.381, 5.22], [0.0, 5.803, 5.22], [2.088, 7.381, 5.22], [-0.001, 4.424, 7.29], [-0.001, 10.329, 7.29], [-2.089, 8.946, 7.329], [2.087, 8.946, 7.329], [-0.002, 5.8, 9.348], [-0.002, 11.705, 9.348], [2.086, 7.383, 9.442], [-2.09, 7.383, 9.442], [-0.002, 4.479, 11.438], [-0.002, 10.385, 11.438], [2.086, 9.013, 11.509], [-2.089, 9.013, 11.509], [-0.002, 11.666, 13.581], [-0.002, 5.761, 13.581], [2.087, 7.618, 13.826], [-2.089, 7.618, 13.826], [-0.002, 9.659, 15.107], [-0.002, 3.754, 15.107], [-2.09, 5.506, 15.674], [2.086, 5.506, 15.674], [-0.002, 1.199, 16.286], [-0.002, 7.104, 16.286], [2.086, 8.727, 16.634], [-2.09, 8.727, 16.634], [-0.002, 4.683, 17.462], [-0.002, 10.588, 17.462], [-2.089, 6.595, 18.066], [2.086, 6.595, 18.066], [-0.001, 8.421, 18.725], [-0.001, 2.516, 18.725], [2.087, 4.358, 19.282], [-2.089, 4.358, 19.282], [-0.001, 11.823, 20.057], [-0.001, 5.918, 20.057], [-2.088, 7.67, 20.425], [2.087, 7.67, 20.425], [-0.001, 9.459, 21.198], [-0.001, 3.554, 21.198], [2.087, 5.345, 21.957], [-2.089, 5.345, 21.957], [-0.001, 7.1, 22.356], [-0.001, 1.195, 22.356], [-2.089, 8.663, 23.092], [2.087, 8.663, 23.092], [-0.001, 10.49, 23.656], [-0.001, 4.585, 23.656]]}}, {"contact_face": "(111)", "contact_strains_percent": [-0.6, -5.4], "area_angstrom2": 49.3, "formula": "As13Ga51Sb14Ti16", "electron_barrier_eV": 0.08, "hole_barrier_eV": 0.33, "interface_energy_J_per_m2": 0.8, "rough_electron_barriers_at_the_semiconductors_upper_and_lower_faces_from_the_field_in_its_middle_eV": [0.14, 0.01], "k_mesh": [4, 4, 1], "largest_force_eV_per_angstrom": 0.093, "relaxation_settled": true, "thickest_mixed_layer_angstrom": 0.0, "contact_atoms": 40, "contact_atoms_over_3.6_angstrom_from_the_semiconductors": 25, "structure_from_the_learned_potential": {"lattice_angstrom": [[4.176, 5.905, 0.0], [-4.176, 5.905, 0.0], [0.602, 1.573, 40.563]], "species": ["Ga", "Ti", "Ga", "Ti", "Ga", "Ti", "Ga", "Ti", "Ga", "Ga", "Ga", "Ti", "Ga", "As", "Ga", "Sb", "Sb", "Ga", "As", "As", "Ga", "Ga", "Ga", "Ga", "Sb", "Sb", "As", "Ga", "As", "Ga", "Ga", "Sb", "Ga", "Sb", "As", "Ga", "As", "Ga", "Ga", "Sb", "Ga", "Sb", "As", "Ga", "As", "Ga", "Ga", "Sb", "Ga", "Sb", "As", "As", "Ga", "Ga", "Ga", "Sb", "Ga", "Sb", "Ga", "As", "As", "Ga", "Sb", "Ga", "Ga", "Sb", "Ga", "Ti", "Ga", "Ti", "Ga", "Ti", "Ga", "Ga", "Ga", "Ti", "Ga", "Ti", "Ga", "Ti", "Ga", "Ti", "Ga", "Ga", "Ga", "Ti", "Ga", "Ti", "Ga", "Ti", "Ga", "Ti", "Ga", "Ga"], "cartesian_positions_angstrom": [[2.864, 5.166, -17.14], [-2.208, 8.451, -16.792], [-2.901, 5.829, -16.494], [0.314, 9.314, -15.924], [-0.443, 6.556, -15.869], [-1.196, 3.81, -15.683], [2.022, 7.217, -15.226], [1.298, 4.655, -15.004], [0.399, 1.906, -14.656], [-0.576, 11.29, -14.071], [-1.285, 8.442, -14.079], [-2.132, 5.767, -13.8], [1.341, 9.07, -13.439], [-0.254, 4.021, -13.096], [0.118, 11.678, -11.629], [-1.965, 7.524, -11.593], [2.078, 7.346, -11.529], [0.01, 5.772, -11.315], [0.044, 10.401, -9.439], [-0.042, 4.38, -9.307], [2.05, 8.903, -9.418], [-2.055, 9.066, -9.388], [0.005, 11.724, -7.307], [0.001, 5.8, -7.271], [-2.073, 7.393, -7.348], [2.079, 7.374, -7.302], [0.0, 10.334, -5.22], [2.088, 3.055, -5.22], [0.0, 4.429, -5.22], [-2.088, 3.055, -5.22], [0.0, 11.708, -3.132], [-2.088, 7.381, -3.132], [0.0, 5.803, -3.132], [2.088, 7.381, -3.132], [0.0, 10.334, -1.044], [2.088, 3.055, -1.044], [0.0, 4.429, -1.044], [-2.088, 3.055, -1.044], [0.0, 11.708, 1.044], [-2.088, 7.381, 1.044], [0.0, 5.803, 1.044], [2.088, 7.381, 1.044], [0.0, 10.334, 3.132], [2.088, 3.055, 3.132], [0.0, 4.429, 3.132], [-2.088, 3.055, 3.132], [0.0, 11.708, 5.22], [-2.088, 7.381, 5.22], [0.0, 5.803, 5.22], [2.088, 7.381, 5.22], [-0.003, 4.416, 7.29], [-0.002, 10.337, 7.314], [2.08, 8.975, 7.271], [-2.085, 8.937, 7.348], [-0.014, 5.812, 9.342], [2.079, 7.361, 9.31], [0.001, 11.712, 9.406], [-2.089, 7.401, 9.508], [2.036, 8.983, 11.341], [-0.017, 4.37, 11.382], [0.013, 10.386, 11.517], [-2.04, 8.967, 11.667], [2.246, 7.235, 13.305], [-0.156, 5.595, 13.456], [0.476, 11.325, 13.855], [-2.012, 7.601, 13.982], [1.777, 9.458, 14.988], [0.684, 6.925, 15.522], [0.125, 4.18, 15.642], [-0.57, 1.467, 15.716], [2.56, 4.947, 16.203], [-2.298, 8.209, 16.66], [-3.189, 5.594, 16.884], [0.079, 8.933, 17.03], [-0.798, 6.107, 17.475], [-1.661, 3.455, 17.668], [1.858, 6.788, 17.987], [0.852, 4.308, 18.453], [0.103, 1.569, 18.658], [-0.648, 10.671, 18.911], [-1.62, 8.183, 19.311], [-2.302, 5.577, 19.643], [0.99, 8.832, 19.883], [0.116, 6.166, 20.155], [-0.757, 3.487, 20.428], [2.528, 6.758, 20.701], [1.848, 4.157, 21.059], [0.87, 1.662, 21.464], [0.131, 10.745, 21.698], [-0.618, 8.032, 21.87], [-1.61, 5.541, 22.335], [1.895, 8.845, 22.646], [1.012, 6.189, 22.885], [0.147, 3.509, 23.197]]}, "structure_relaxed_in_r2scan": {"lattice_angstrom": [[4.176, 5.905, 0.0], [-4.176, 5.905, 0.0], [0.618, 1.588, 40.538]], "species": ["Ga", "Ti", "Ga", "Ti", "Ga", "Ti", "Ga", "Ti", "Ga", "Ga", "Ga", "Ti", "Ga", "As", "Ga", "Sb", "Sb", "Ga", "As", "As", "Ga", "Ga", "Ga", "Ga", "Sb", "Sb", "As", "Ga", "As", "Ga", "Ga", "Sb", "Ga", "Sb", "As", "Ga", "As", "Ga", "Ga", "Sb", "Ga", "Sb", "As", "Ga", "As", "Ga", "Ga", "Sb", "Ga", "Sb", "As", "As", "Ga", "Ga", "Ga", "Sb", "Ga", "Sb", "Ga", "As", "As", "Ga", "Sb", "Ga", "Ga", "Sb", "Ga", "Ti", "Ga", "Ti", "Ga", "Ti", "Ga", "Ga", "Ga", "Ti", "Ga", "Ti", "Ga", "Ti", "Ga", "Ti", "Ga", "Ga", "Ga", "Ti", "Ga", "Ti", "Ga", "Ti", "Ga", "Ti", "Ga", "Ga"], "cartesian_positions_angstrom": [[2.868, 5.144, -17.134], [-2.193, 8.4, -16.784], [-2.886, 5.817, -16.505], [0.309, 9.337, -15.876], [-0.43, 6.549, -15.853], [-1.179, 3.787, -15.691], [2.031, 7.216, -15.185], [1.323, 4.663, -15.01], [0.409, 1.885, -14.652], [-0.581, 11.29, -14.051], [-1.28, 8.445, -14.03], [-2.108, 5.71, -13.836], [1.328, 9.057, -13.417], [-0.221, 4.01, -13.078], [0.091, 11.707, -11.631], [-1.977, 7.514, -11.578], [2.064, 7.365, -11.521], [-0.006, 5.788, -11.302], [0.029, 10.417, -9.431], [-0.045, 4.387, -9.302], [2.032, 8.918, -9.414], [-2.056, 9.069, -9.381], [-0.003, 11.721, -7.306], [0.002, 5.8, -7.271], [-2.077, 7.394, -7.346], [2.077, 7.386, -7.3], [0.0, 10.334, -5.22], [2.088, 3.055, -5.22], [0.0, 4.429, -5.22], [-2.088, 3.055, -5.22], [0.0, 11.708, -3.132], [-2.088, 7.381, -3.132], [0.0, 5.803, -3.132], [2.088, 7.381, -3.132], [0.0, 10.334, -1.044], [2.088, 3.055, -1.044], [0.0, 4.429, -1.044], [-2.088, 3.055, -1.044], [0.0, 11.708, 1.044], [-2.088, 7.381, 1.044], [0.0, 5.803, 1.044], [2.088, 7.381, 1.044], [0.0, 10.334, 3.132], [2.088, 3.055, 3.132], [0.0, 4.429, 3.132], [-2.088, 3.055, 3.132], [0.0, 11.708, 5.22], [-2.088, 7.381, 5.22], [0.0, 5.803, 5.22], [2.088, 7.381, 5.22], [-0.006, 4.421, 7.282], [-0.01, 10.345, 7.317], [2.074, 8.977, 7.271], [-2.09, 8.933, 7.356], [-0.023, 5.81, 9.331], [2.069, 7.367, 9.306], [-0.009, 11.71, 9.418], [-2.098, 7.398, 9.505], [2.0, 9.008, 11.314], [-0.032, 4.373, 11.354], [-0.028, 10.399, 11.544], [-2.071, 8.944, 11.664], [2.215, 7.338, 13.319], [-0.192, 5.578, 13.447], [0.44, 11.273, 13.934], [-2.057, 7.576, 13.978], [1.851, 9.455, 15.02], [0.613, 6.946, 15.501], [0.147, 4.179, 15.636], [-0.53, 1.441, 15.682], [2.575, 4.939, 16.19], [-2.261, 8.193, 16.654], [-3.171, 5.603, 16.921], [0.1, 8.906, 17.067], [-0.796, 6.096, 17.469], [-1.661, 3.447, 17.699], [1.883, 6.772, 17.944], [0.863, 4.326, 18.464], [0.114, 1.567, 18.65], [-0.63, 10.66, 18.88], [-1.614, 8.191, 19.303], [-2.291, 5.594, 19.656], [1.01, 8.852, 19.905], [0.127, 6.175, 20.146], [-0.751, 3.492, 20.421], [2.536, 6.762, 20.668], [1.876, 4.166, 21.042], [0.884, 1.686, 21.454], [0.145, 10.756, 21.698], [-0.595, 8.025, 21.859], [-1.606, 5.538, 22.325], [1.922, 8.844, 22.648], [1.054, 6.2, 22.894], [0.166, 3.507, 23.189]]}}, {"contact_face": "(100)", "contact_strains_percent": [5.0, -5.4], "area_angstrom2": 74.0, "formula": "As18Ga75Sb18Ti24", "electron_barrier_eV": 0.03, "hole_barrier_eV": 0.38, "interface_energy_J_per_m2": 0.92, "rough_electron_barriers_at_the_semiconductors_upper_and_lower_faces_from_the_field_in_its_middle_eV": [0.1, -0.04], "k_mesh": [4, 4, 1], "largest_force_eV_per_angstrom": 0.1, "relaxation_settled": true, "thickest_mixed_layer_angstrom": 0.0, "contact_atoms": 63, "contact_atoms_over_3.6_angstrom_from_the_semiconductors": 39, "structure_from_the_learned_potential": {"lattice_angstrom": [[4.176, 5.905, 0.0], [-8.351, 5.905, 0.0], [0.125, 3.716, 38.212]], "species": ["Ga", "Ga", "Ga", "Ga", "Ga", "Ga", "Ti", "Ti", "Ti", "Ga", "Ga", "Ga", "Ti", "Ti", "Ti", "Ga", "Ga", "Ga", "Ga", "Sb", "Ga", "Ga", "Sb", "Sb", "As", "As", "As", "Ga", "Ga", "Ga", "Ga", "Ga", "Ga", "Sb", "Sb", "Sb", "As", "Ga", "As", "Ga", "As", "Ga", "Ga", "Sb", "Ga", "Sb", "Ga", "Sb", "As", "Ga", "As", "Ga", "As", "Ga", "Ga", "Sb", "Ga", "Sb", "Ga", "Sb", "As", "Ga", "As", "Ga", "As", "Ga", "Ga", "Sb", "Ga", "Sb", "Ga", "Sb", "As", "As", "As", "Ga", "Ga", "Ga", "Ga", "Ga", "Sb", "Ga", "Sb", "Sb", "As", "As", "Ga", "As", "Ga", "Ga", "Ga", "Ga", "Ga", "Ti", "Ti", "Ti", "Ga", "Ga", "Ga", "Ti", "Ti", "Ti", "Ga", "Ga", "Ga", "Ga", "Ga", "Ga", "Ga", "Ga", "Ga", "Ti", "Ti", "Ti", "Ga", "Ga", "Ga", "Ti", "Ti", "Ti", "Ga", "Ga", "Ga", "Ti", "Ti", "Ti", "Ga", "Ga", "Ga", "Ti", "Ti", "Ti", "Ga", "Ga", "Ga"], "cartesian_positions_angstrom": [[-2.853, 5.123, -16.045], [-4.264, 9.16, -16.042], [2.694, 7.167, -16.034], [-1.818, 7.78, -15.494], [-0.408, 3.813, -15.49], [-7.341, 5.757, -15.412], [-6.349, 8.339, -14.805], [0.609, 6.406, -14.795], [-4.909, 4.445, -14.668], [-4.092, 6.952, -14.306], [2.809, 4.98, -14.202], [-2.602, 3.047, -13.937], [-1.785, 5.634, -13.687], [-0.344, 1.516, -13.678], [-3.271, 9.421, -13.598], [-0.802, 8.161, -13.206], [0.391, 4.065, -13.126], [-6.4, 6.023, -12.98], [-4.077, 4.967, -12.07], [-5.653, 8.632, -12.043], [-4.264, 11.241, -11.594], [-0.146, 5.866, -11.434], [2.111, 7.29, -11.499], [-2.66, 7.419, -11.422], [-4.185, 4.36, -9.556], [-0.044, 4.485, -9.344], [-4.095, 10.417, -9.262], [-6.233, 9.143, -9.4], [-2.069, 3.034, -9.412], [-2.076, 8.945, -9.3], [-4.191, 5.757, -7.384], [0.004, 5.802, -7.259], [-4.162, 11.786, -7.221], [-6.238, 7.416, -7.393], [2.073, 7.392, -7.306], [-2.1, 7.33, -7.271], [-4.176, 4.429, -5.22], [-2.088, 8.96, -5.22], [-4.176, 10.334, -5.22], [2.088, 3.055, -5.22], [0.0, 4.429, -5.22], [-2.088, 3.055, -5.22], [-4.176, 5.803, -3.132], [-2.088, 7.381, -3.132], [-4.176, 11.708, -3.132], [-6.264, 7.381, -3.132], [0.0, 5.803, -3.132], [2.088, 7.381, -3.132], [-4.176, 4.429, -1.044], [-2.088, 8.96, -1.044], [-4.176, 10.334, -1.044], [2.088, 3.055, -1.044], [0.0, 4.429, -1.044], [-2.088, 3.055, -1.044], [-4.176, 5.803, 1.044], [-2.088, 7.381, 1.044], [-4.176, 11.708, 1.044], [-6.264, 7.381, 1.044], [0.0, 5.803, 1.044], [2.088, 7.381, 1.044], [-4.176, 4.429, 3.132], [-2.088, 8.96, 3.132], [-4.176, 10.334, 3.132], [2.088, 3.055, 3.132], [0.0, 4.429, 3.132], [-2.088, 3.055, 3.132], [-4.176, 5.803, 5.22], [-2.088, 7.381, 5.22], [-4.176, 11.708, 5.22], [-6.264, 7.381, 5.22], [0.0, 5.803, 5.22], [2.088, 7.381, 5.22], [-4.184, 10.228, 7.221], [-4.159, 4.449, 7.279], [-0.007, 4.475, 7.356], [-2.072, 3.094, 7.28], [-2.05, 8.947, 7.313], [-6.324, 8.943, 7.351], [-4.174, 11.609, 9.204], [-4.139, 5.912, 9.278], [2.153, 7.37, 9.328], [-0.019, 5.902, 9.434], [-6.315, 7.337, 9.491], [-2.075, 7.518, 9.505], [-3.987, 4.495, 11.336], [-4.191, 10.634, 11.545], [-1.157, 2.474, 11.562], [-0.153, 4.771, 11.71], [-1.867, 9.058, 11.725], [-7.1, 7.482, 12.058], [2.103, 4.041, 12.788], [-4.602, 6.304, 12.804], [0.969, 7.86, 12.98], [-2.254, 4.486, 13.378], [3.288, 6.5, 13.502], [-3.778, 8.734, 13.493], [-1.529, 7.136, 13.7], [-6.901, 5.229, 13.96], [-0.069, 3.095, 14.183], [0.71, 5.671, 14.432], [-4.742, 3.723, 14.464], [-6.128, 7.72, 14.545], [-3.722, 6.28, 15.189], [-5.132, 10.292, 15.234], [-2.349, 2.351, 15.314], [-1.328, 5.014, 15.822], [-2.606, 8.843, 15.818], [0.174, 0.972, 15.886], [-0.275, 7.525, 16.476], [-5.781, 5.578, 16.535], [1.157, 3.627, 16.537], [-3.401, 4.216, 17.098], [-4.758, 8.173, 17.076], [2.184, 6.176, 17.094], [-1.165, 2.789, 17.826], [-2.572, 6.724, 17.82], [-3.948, 10.66, 17.829], [-1.61, 9.272, 18.223], [-7.158, 7.315, 18.249], [-0.225, 5.348, 18.214], [0.78, 7.902, 18.98], [-4.786, 5.941, 19.01], [2.177, 3.972, 19.003], [-2.401, 4.579, 19.775], [-3.787, 8.501, 19.767], [3.17, 6.541, 19.776], [-1.442, 7.118, 20.155], [-2.842, 11.06, 20.175], [-0.055, 3.189, 20.176], [-4.805, 3.718, 20.9], [-6.188, 7.672, 20.907], [0.764, 5.681, 20.899], [-2.379, 2.368, 21.452], [-3.754, 6.312, 21.503], [-5.161, 10.223, 21.472]]}, "structure_relaxed_in_r2scan": {"lattice_angstrom": [[4.176, 5.905, 0.0], [-8.351, 5.905, 0.0], [0.097, 3.712, 38.18]], "species": ["Ga", "Ga", "Ga", "Ga", "Ga", "Ga", "Ti", "Ti", "Ti", "Ga", "Ga", "Ga", "Ti", "Ti", "Ti", "Ga", "Ga", "Ga", "Ga", "Sb", "Ga", "Ga", "Sb", "Sb", "As", "As", "As", "Ga", "Ga", "Ga", "Ga", "Ga", "Ga", "Sb", "Sb", "Sb", "As", "Ga", "As", "Ga", "As", "Ga", "Ga", "Sb", "Ga", "Sb", "Ga", "Sb", "As", "Ga", "As", "Ga", "As", "Ga", "Ga", "Sb", "Ga", "Sb", "Ga", "Sb", "As", "Ga", "As", "Ga", "As", "Ga", "Ga", "Sb", "Ga", "Sb", "Ga", "Sb", "As", "As", "As", "Ga", "Ga", "Ga", "Ga", "Ga", "Sb", "Ga", "Sb", "Sb", "As", "As", "Ga", "As", "Ga", "Ga", "Ga", "Ga", "Ga", "Ti", "Ti", "Ti", "Ga", "Ga", "Ga", "Ti", "Ti", "Ti", "Ga", "Ga", "Ga", "Ga", "Ga", "Ga", "Ga", "Ga", "Ga", "Ti", "Ti", "Ti", "Ga", "Ga", "Ga", "Ti", "Ti", "Ti", "Ga", "Ga", "Ga", "Ti", "Ti", "Ti", "Ga", "Ga", "Ga", "Ti", "Ti", "Ti", "Ga", "Ga", "Ga"], "cartesian_positions_angstrom": [[-2.83, 5.087, -16.059], [-4.282, 9.166, -16.028], [2.699, 7.115, -16.058], [-1.823, 7.805, -15.495], [-0.415, 3.801, -15.464], [-7.342, 5.744, -15.395], [-6.351, 8.34, -14.809], [0.621, 6.408, -14.834], [-4.863, 4.47, -14.657], [-4.088, 6.958, -14.341], [2.764, 4.978, -14.175], [-2.602, 3.02, -13.936], [-1.819, 5.653, -13.702], [-0.401, 1.477, -13.707], [-3.348, 9.402, -13.564], [-0.807, 8.175, -13.202], [0.405, 4.093, -13.099], [-6.358, 6.04, -12.964], [-4.082, 4.949, -12.073], [-5.694, 8.631, -12.017], [-4.223, 11.24, -11.604], [-0.109, 5.877, -11.411], [2.16, 7.299, -11.452], [-2.623, 7.358, -11.401], [-4.185, 4.356, -9.549], [-0.057, 4.498, -9.315], [-4.114, 10.414, -9.258], [-6.261, 9.142, -9.391], [-2.066, 3.04, -9.407], [-2.084, 8.95, -9.303], [-4.197, 5.752, -7.39], [0.004, 5.811, -7.249], [-4.165, 11.787, -7.222], [-6.24, 7.415, -7.385], [2.073, 7.4, -7.3], [-2.106, 7.336, -7.27], [-4.176, 4.429, -5.22], [-2.088, 8.96, -5.22], [-4.176, 10.334, -5.22], [2.088, 3.055, -5.22], [0.0, 4.429, -5.22], [-2.088, 3.055, -5.22], [-4.176, 5.803, -3.132], [-2.088, 7.381, -3.132], [-4.176, 11.708, -3.132], [-6.264, 7.381, -3.132], [0.0, 5.803, -3.132], [2.088, 7.381, -3.132], [-4.176, 4.429, -1.044], [-2.088, 8.96, -1.044], [-4.176, 10.334, -1.044], [2.088, 3.055, -1.044], [0.0, 4.429, -1.044], [-2.088, 3.055, -1.044], [-4.176, 5.803, 1.044], [-2.088, 7.381, 1.044], [-4.176, 11.708, 1.044], [-6.264, 7.381, 1.044], [0.0, 5.803, 1.044], [2.088, 7.381, 1.044], [-4.176, 4.429, 3.132], [-2.088, 8.96, 3.132], [-4.176, 10.334, 3.132], [2.088, 3.055, 3.132], [0.0, 4.429, 3.132], [-2.088, 3.055, 3.132], [-4.176, 5.803, 5.22], [-2.088, 7.381, 5.22], [-4.176, 11.708, 5.22], [-6.264, 7.381, 5.22], [0.0, 5.803, 5.22], [2.088, 7.381, 5.22], [-4.189, 10.216, 7.198], [-4.156, 4.459, 7.274], [-0.006, 4.485, 7.346], [-2.072, 3.101, 7.277], [-2.046, 8.948, 7.32], [-6.332, 8.937, 7.363], [-4.172, 11.619, 9.164], [-4.129, 5.9, 9.294], [2.154, 7.375, 9.315], [-0.018, 5.899, 9.442], [-6.305, 7.327, 9.486], [-2.069, 7.532, 9.519], [-3.981, 4.485, 11.327], [-4.186, 10.627, 11.513], [-1.134, 2.453, 11.561], [-0.17, 4.771, 11.709], [-1.879, 9.103, 11.717], [-7.054, 7.487, 12.062], [2.119, 4.038, 12.763], [-4.512, 6.334, 12.779], [0.987, 7.853, 12.984], [-2.207, 4.447, 13.388], [3.352, 6.472, 13.496], [-3.754, 8.76, 13.532], [-1.552, 7.131, 13.645], [-6.861, 5.233, 13.962], [-0.057, 3.086, 14.2], [0.691, 5.646, 14.423], [-4.752, 3.731, 14.487], [-6.123, 7.715, 14.572], [-3.728, 6.29, 15.203], [-5.134, 10.298, 15.243], [-2.342, 2.326, 15.314], [-1.328, 5.031, 15.828], [-2.587, 8.839, 15.834], [0.184, 0.965, 15.895], [-0.258, 7.531, 16.484], [-5.775, 5.579, 16.539], [1.175, 3.626, 16.549], [-3.375, 4.224, 17.096], [-4.736, 8.183, 17.067], [2.206, 6.163, 17.103], [-1.176, 2.767, 17.834], [-2.584, 6.722, 17.825], [-3.961, 10.661, 17.849], [-1.607, 9.277, 18.225], [-7.159, 7.314, 18.244], [-0.23, 5.342, 18.205], [0.764, 7.899, 18.975], [-4.796, 5.94, 18.997], [2.162, 3.974, 19.001], [-2.419, 4.554, 19.751], [-3.808, 8.502, 19.755], [3.147, 6.524, 19.777], [-1.448, 7.112, 20.117], [-2.846, 11.062, 20.156], [-0.064, 3.183, 20.137], [-4.842, 3.691, 20.881], [-6.24, 7.664, 20.895], [0.717, 5.663, 20.902], [-2.414, 2.352, 21.443], [-3.789, 6.307, 21.458], [-5.208, 10.206, 21.449]]}}, {"contact_face": "(001)", "contact_strains_percent": [0.4, -5.4], "area_angstrom2": 74.0, "formula": "As18Ga85Sb21Ti24", "electron_barrier_eV": 0.11, "hole_barrier_eV": 0.31, "interface_energy_J_per_m2": 0.95, "k_mesh": [4, 2, 1], "largest_force_eV_per_angstrom": 0.064, "relaxation_settled": true, "thickest_mixed_layer_angstrom": 0.0, "contact_atoms": 70, "contact_atoms_over_3.6_angstrom_from_the_semiconductors": 51, "structure_from_the_learned_potential": {"lattice_angstrom": [[0.0, 5.905, 0.0], [-12.527, 0.0, 0.0], [4.162, -0.028, 42.018]], "species": ["Ga", "Ti", "Ti", "Ti", "Ti", "Ga", "Ti", "Ti", "Ti", "Ti", "Ga", "Ga", "Ga", "Ga", "Ga", "Ga", "Ga", "Ga", "Ga", "Ga", "Ga", "Ga", "Sb", "Sb", "Sb", "Ga", "As", "As", "As", "Ga", "Ga", "Ga", "Ga", "Ga", "Ga", "Sb", "Sb", "Sb", "As", "Ga", "As", "Ga", "As", "Ga", "Ga", "Sb", "Ga", "Sb", "Ga", "Sb", "As", "Ga", "As", "Ga", "As", "Ga", "Ga", "Sb", "Ga", "Sb", "Ga", "Sb", "As", "Ga", "As", "Ga", "As", "Ga", "Ga", "Sb", "Ga", "Sb", "Ga", "Sb", "As", "As", "As", "Ga", "Ga", "Ga", "Ga", "Ga", "Sb", "Ga", "Sb", "Sb", "As", "As", "Ga", "Ga", "As", "Ga", "Ga", "Sb", "Sb", "Ga", "Sb", "Ga", "Ga", "Ga", "Ga", "Ga", "Ga", "Ga", "Ga", "Ga", "Ga", "Ga", "Ti", "Ti", "Ti", "Ga", "Ti", "Ti", "Ti", "Ti", "Ti", "Ga", "Ga", "Ga", "Ga", "Ga", "Ga", "Ga", "Ga", "Ga", "Ga", "Ga", "Ti", "Ti", "Ti", "Ti", "Ti", "Ti", "Ti", "Ti", "Ga", "Ga", "Ga", "Ga", "Ga", "Ga", "Ga", "Ga", "Ga", "Ga", "Ga", "Ga"], "cartesian_positions_angstrom": [[-4.407, 4.704, -16.086], [-5.634, 2.449, -15.996], [-6.798, 5.84, -15.943], [-3.18, 1.048, -15.933], [-2.038, 3.591, -15.903], [-10.674, 4.722, -15.773], [-8.305, 3.539, -15.886], [-0.549, 5.889, -15.875], [-9.415, 1.027, -15.856], [-11.924, 2.524, -15.836], [-6.197, 4.093, -14.047], [-3.825, 2.95, -13.999], [-7.491, 1.787, -14.029], [-1.307, 1.804, -14.027], [-5.068, 0.534, -14.007], [-11.324, 0.658, -13.982], [-2.639, 5.248, -13.858], [-8.649, 5.214, -13.784], [-10.009, 2.889, -13.789], [-0.055, 4.168, -13.71], [-4.034, 5.842, -11.584], [-0.066, 5.583, -11.532], [-6.377, 1.439, -11.535], [-1.974, 1.571, -11.474], [-10.44, 1.477, -11.436], [-8.419, 5.677, -11.366], [-4.161, 4.468, -9.477], [-8.377, 4.36, -9.325], [-12.502, 4.484, -9.308], [-6.239, 3.09, -9.462], [-2.039, 3.151, -9.374], [-10.504, 3.065, -9.334], [-4.18, 5.799, -7.327], [-8.331, 5.8, -7.292], [-0.008, 5.845, -7.25], [-6.248, 1.491, -7.354], [-2.104, 1.496, -7.329], [-10.429, 1.455, -7.286], [-8.351, 4.429, -5.22], [-10.439, 3.055, -5.22], [-4.176, 4.429, -5.22], [-6.264, 3.055, -5.22], [-12.527, 4.429, -5.22], [-2.088, 3.055, -5.22], [-8.351, 5.803, -3.132], [-10.439, 1.476, -3.132], [-4.176, 5.803, -3.132], [-6.264, 1.476, -3.132], [-12.527, 5.803, -3.132], [-2.088, 1.476, -3.132], [-8.351, 4.429, -1.044], [-10.439, 3.055, -1.044], [-4.176, 4.429, -1.044], [-6.264, 3.055, -1.044], [-12.527, 4.429, -1.044], [-2.088, 3.055, -1.044], [-8.351, 5.803, 1.044], [-10.439, 1.476, 1.044], [-4.176, 5.803, 1.044], [-6.264, 1.476, 1.044], [-12.527, 5.803, 1.044], [-2.088, 1.476, 1.044], [-8.351, 4.429, 3.132], [-10.439, 3.055, 3.132], [-4.176, 4.429, 3.132], [-6.264, 3.055, 3.132], [-12.527, 4.429, 3.132], [-2.088, 3.055, 3.132], [-8.351, 5.803, 5.22], [-10.439, 1.476, 5.22], [-4.176, 5.803, 5.22], [-6.264, 1.476, 5.22], [-12.527, 5.803, 5.22], [-2.088, 1.476, 5.22], [-8.365, 4.412, 7.282], [-4.164, 4.418, 7.292], [-0.009, 4.433, 7.328], [-6.259, 3.061, 7.296], [-10.461, 3.049, 7.308], [-2.08, 3.033, 7.327], [-8.368, 5.831, 9.315], [-4.17, 5.789, 9.366], [-6.264, 1.45, 9.36], [-0.01, 5.796, 9.432], [-10.462, 1.488, 9.418], [-2.085, 1.474, 9.455], [-8.339, 4.477, 11.385], [-4.219, 4.35, 11.403], [-6.345, 3.051, 11.415], [-10.402, 3.142, 11.46], [-12.526, 4.453, 11.568], [-2.083, 3.083, 11.551], [-4.25, 5.664, 13.444], [-6.274, 1.459, 13.516], [-10.346, 1.56, 13.559], [-8.432, 5.575, 13.607], [-2.212, 1.428, 13.623], [-12.395, 5.82, 13.671], [-8.419, 4.145, 15.78], [-4.49, 5.181, 15.855], [-5.858, 2.869, 15.871], [-11.006, 5.223, 15.922], [-7.162, 0.622, 16.059], [-0.909, 0.502, 16.08], [-12.188, 2.92, 16.055], [-9.672, 1.778, 16.108], [-3.336, 1.758, 16.11], [-2.035, 4.061, 16.1], [-7.767, 2.498, 17.91], [-5.256, 1.0, 17.931], [-8.917, 5.86, 17.948], [-6.518, 4.696, 17.884], [-4.15, 3.515, 17.96], [-10.409, 3.567, 17.976], [-11.547, 1.021, 18.004], [-2.639, 5.81, 18.012], [-1.476, 2.422, 18.068], [-0.249, 4.676, 18.16], [-8.456, 4.103, 19.996], [-2.244, 4.078, 20.051], [-7.16, 0.632, 19.985], [-0.902, 0.624, 20.054], [-10.796, 5.297, 20.031], [-4.586, 5.277, 20.005], [-9.629, 1.752, 20.003], [-3.409, 1.72, 20.022], [-12.116, 2.83, 20.05], [-5.89, 2.844, 19.988], [-7.75, 2.465, 22.045], [-1.504, 2.455, 22.045], [-8.858, 5.854, 22.046], [-2.632, 5.835, 22.046], [-11.516, 1.006, 22.045], [-5.294, 1.006, 22.046], [-10.399, 3.54, 22.045], [-4.186, 3.52, 22.046], [-6.521, 4.687, 22.056], [-0.249, 4.684, 22.048], [-8.453, 4.103, 24.096], [-2.241, 4.077, 24.038], [-7.157, 0.63, 24.111], [-0.9, 0.624, 24.037], [-10.793, 5.297, 24.06], [-4.585, 5.276, 24.09], [-9.626, 1.751, 24.09], [-3.408, 1.72, 24.071], [-12.113, 2.83, 24.042], [-5.888, 2.844, 24.107]]}, "structure_relaxed_in_r2scan": {"lattice_angstrom": [[0.0, 5.905, 0.0], [-12.527, 0.0, 0.0], [4.185, -0.035, 42.075]], "species": ["Ga", "Ti", "Ti", "Ti", "Ti", "Ga", "Ti", "Ti", "Ti", "Ti", "Ga", "Ga", "Ga", "Ga", "Ga", "Ga", "Ga", "Ga", "Ga", "Ga", "Ga", "Ga", "Sb", "Sb", "Sb", "Ga", "As", "As", "As", "Ga", "Ga", "Ga", "Ga", "Ga", "Ga", "Sb", "Sb", "Sb", "As", "Ga", "As", "Ga", "As", "Ga", "Ga", "Sb", "Ga", "Sb", "Ga", "Sb", "As", "Ga", "As", "Ga", "As", "Ga", "Ga", "Sb", "Ga", "Sb", "Ga", "Sb", "As", "Ga", "As", "Ga", "As", "Ga", "Ga", "Sb", "Ga", "Sb", "Ga", "Sb", "As", "As", "As", "Ga", "Ga", "Ga", "Ga", "Ga", "Sb", "Ga", "Sb", "Sb", "As", "As", "Ga", "Ga", "As", "Ga", "Ga", "Sb", "Sb", "Ga", "Sb", "Ga", "Ga", "Ga", "Ga", "Ga", "Ga", "Ga", "Ga", "Ga", "Ga", "Ga", "Ti", "Ti", "Ti", "Ga", "Ti", "Ti", "Ti", "Ti", "Ti", "Ga", "Ga", "Ga", "Ga", "Ga", "Ga", "Ga", "Ga", "Ga", "Ga", "Ga", "Ti", "Ti", "Ti", "Ti", "Ti", "Ti", "Ti", "Ti", "Ga", "Ga", "Ga", "Ga", "Ga", "Ga", "Ga", "Ga", "Ga", "Ga", "Ga", "Ga"], "cartesian_positions_angstrom": [[-4.449, 4.739, -16.083], [-5.67, 2.502, -16.023], [-6.814, 5.877, -15.97], [-3.227, 1.068, -15.958], [-2.098, 3.607, -15.931], [-10.716, 4.725, -15.907], [-8.359, 3.557, -15.907], [-0.558, 5.912, -15.899], [-9.459, 1.01, -15.889], [-11.96, 2.557, -15.852], [-6.298, 4.129, -14.002], [-3.868, 2.963, -14.04], [-7.542, 1.789, -14.04], [-1.354, 1.842, -14.012], [-5.094, 0.589, -14.035], [-11.326, 0.635, -14.012], [-2.638, 5.274, -13.88], [-8.728, 5.226, -13.799], [-10.065, 2.908, -13.798], [-0.081, 4.192, -13.702], [-4.018, 5.822, -11.602], [0.013, 5.534, -11.493], [-6.379, 1.461, -11.563], [-1.891, 1.5, -11.451], [-10.398, 1.494, -11.435], [-8.38, 5.656, -11.388], [-4.15, 4.474, -9.474], [-8.367, 4.352, -9.326], [-12.475, 4.46, -9.264], [-6.223, 3.091, -9.459], [-2.03, 3.142, -9.4], [-10.485, 3.036, -9.317], [-4.17, 5.801, -7.325], [-8.318, 5.787, -7.298], [-0.004, 5.852, -7.24], [-6.243, 1.486, -7.358], [-2.102, 1.503, -7.336], [-10.412, 1.441, -7.271], [-8.351, 4.429, -5.22], [-10.439, 3.055, -5.22], [-4.176, 4.429, -5.22], [-6.264, 3.055, -5.22], [-12.527, 4.429, -5.22], [-2.088, 3.055, -5.22], [-8.351, 5.803, -3.132], [-10.439, 1.476, -3.132], [-4.176, 5.803, -3.132], [-6.264, 1.476, -3.132], [-12.527, 5.803, -3.132], [-2.088, 1.476, -3.132], [-8.351, 4.429, -1.044], [-10.439, 3.055, -1.044], [-4.176, 4.429, -1.044], [-6.264, 3.055, -1.044], [-12.527, 4.429, -1.044], [-2.088, 3.055, -1.044], [-8.351, 5.803, 1.044], [-10.439, 1.476, 1.044], [-4.176, 5.803, 1.044], [-6.264, 1.476, 1.044], [-12.527, 5.803, 1.044], [-2.088, 1.476, 1.044], [-8.351, 4.429, 3.132], [-10.439, 3.055, 3.132], [-4.176, 4.429, 3.132], [-6.264, 3.055, 3.132], [-12.527, 4.429, 3.132], [-2.088, 3.055, 3.132], [-8.351, 5.803, 5.22], [-10.439, 1.476, 5.22], [-4.176, 5.803, 5.22], [-6.264, 1.476, 5.22], [-12.527, 5.803, 5.22], [-2.088, 1.476, 5.22], [-8.357, 4.407, 7.268], [-4.147, 4.417, 7.284], [0.0, 4.43, 7.319], [-6.243, 3.064, 7.295], [-10.455, 3.046, 7.312], [-2.069, 3.028, 7.334], [-8.351, 5.832, 9.288], [-4.145, 5.77, 9.365], [-6.235, 1.43, 9.334], [0.014, 5.793, 9.422], [-10.444, 1.488, 9.419], [-2.066, 1.464, 9.459], [-8.293, 4.452, 11.326], [-4.195, 4.336, 11.392], [-6.311, 3.016, 11.384], [-10.371, 3.132, 11.476], [-12.497, 4.455, 11.557], [-2.05, 3.083, 11.544], [-4.207, 5.637, 13.453], [-6.221, 1.476, 13.502], [-10.239, 1.486, 13.521], [-8.336, 5.516, 13.56], [-2.204, 1.44, 13.633], [-12.362, 5.806, 13.676], [-8.429, 4.163, 15.764], [-4.546, 5.195, 15.862], [-5.885, 2.88, 15.863], [-10.982, 5.244, 15.944], [-7.145, 0.605, 16.075], [-0.913, 0.557, 16.099], [-12.211, 2.932, 16.097], [-9.698, 1.811, 16.08], [-3.362, 1.758, 16.106], [-2.115, 4.096, 16.061], [-7.777, 2.526, 17.916], [-5.278, 0.979, 17.952], [-8.903, 5.881, 17.962], [-6.534, 4.694, 17.969], [-4.177, 3.526, 17.97], [-10.444, 3.576, 17.995], [-11.572, 1.037, 18.022], [-2.632, 5.844, 18.032], [-1.487, 2.469, 18.086], [-0.267, 4.707, 18.143], [-8.478, 4.1, 20.015], [-2.268, 4.084, 20.07], [-7.183, 0.653, 20.009], [-0.912, 0.643, 20.068], [-10.798, 5.325, 20.045], [-4.585, 5.302, 20.032], [-9.647, 1.765, 20.035], [-3.419, 1.74, 20.05], [-12.127, 2.847, 20.07], [-5.89, 2.846, 20.008], [-7.744, 2.492, 22.067], [-1.502, 2.483, 22.067], [-8.861, 5.873, 22.068], [-2.628, 5.846, 22.067], [-11.546, 1.004, 22.067], [-5.326, 1.014, 22.067], [-10.429, 3.554, 22.067], [-4.211, 3.539, 22.067], [-6.536, 4.706, 22.068], [-0.266, 4.698, 22.068], [-8.476, 4.098, 24.121], [-2.266, 4.083, 24.065], [-7.182, 0.652, 24.127], [-0.91, 0.642, 24.068], [-10.796, 5.323, 24.091], [-4.583, 5.3, 24.103], [-9.646, 1.763, 24.101], [-3.417, 1.738, 24.085], [-12.125, 2.845, 24.065], [-5.888, 2.844, 24.128]]}}], "notes_on_the_results": {"notes": ["at electron barriers under 0.19 eV the Fermi level is inside r²SCAN's own conduction band, whose electrons may hold the barrier up", "the search could add or remove atoms at the chemical potentials given, as if from a reservoir, and the interface energy includes what that gained; had the two crystals been their only source, with pure elements left over or the alloy's proportions shifted, the same cells would give 0.93 J/m², or less if those elements reacted in turn"]}, "run_times": ["structure search with the learned potential PET-MAD, 5 runs (94 to 207 atoms): 536 to 1,089 s each on 16 vCPUs (AMD EPYC, Intel Xeon).", "r²SCAN relaxation in our DFT code, 4 runs (94 to 148 atoms): 59 to 321 s each on 16 vCPUs (AMD EPYC).", "r²SCAN single point in our DFT code (94 atoms): 582 s on 16 vCPUs (AMD EPYC).", "r²SCAN single point in our DFT code, 2 runs (94 to 148 atoms): 95 to 145 s each on 16 vCPUs (AMD EPYC).", "r²SCAN single point in our DFT code (135 atoms): 354 s on 60 vCPUs (Intel Xeon)."]}